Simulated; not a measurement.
{"fragment": "AlH2(N(CH3)2)", "formula": "AlC2H8N", "face": "Ni₂Al₃(10-11)", "about": "Part of a network of reactions for the thermal atomic layer deposition of Ni2Al3 on itself. The slab was cut from the crystal at rev-vdW-DF2's lattice (a = 4.023, c = 4.895 Å), and is 8.5 Å thick, with its lowest 56% of atoms held and Al outermost. In rev-vdW-DF2 it had the lowest surface energy of 27 endings of 9 low-index faces that aren't polar, each in its smallest cell, at chemical potentials midway between those of the film's equilibria with its two neighbouring solids. In rev-vdW-DF2's tests of this slab with Cl, CO and an adatom, a finer k-mesh than the energies' moved an energy of adsorption by up to 0.01 eV (0.9%), a wider cell (where the site was the same) by 0.01 eV (0.9%), and more held layers by 0.04 eV (2.9%), where the percentages are of those energies' mean size.", "method": "Plane-wave PAW DFT. rev-vdW-DF2 made the structures and vibrations, from starts that learned potentials proposed, and r²SCAN+rVV10, optB88-vdW and RPBE are single points on those structures. optB88-vdW is close kin to rev-vdW-DF2, so their agreement shows little, and RPBE has no dispersion, so it binds large fragments too weakly. A star marks what is adsorbed. Each fragment is alone in its cell on a clean face, where a film that grows is crowded and rough. Energies are electronic, with no zero-point energy unless they say so. The slab is Al60Ni30, with its lowest 50 atoms held, in a cell of 1.21 nm² by 25 Å, with a dipole correction. Its k-mesh is 2×2 shifted for structures and 3×3 for energies, which are extrapolated from a Gaussian smearing of 0.2 eV. Each energy had a search for lower electronic states. rev-vdW-DF2's also tested for a magnet, and the other methods have spin only where it found one. Free molecules and solids were relaxed in rev-vdW-DF2 too, in cells and meshes of their own, and each method has one cutoff for them and the slab. Atoms count as bonded within 1.22 times the sum of their covalent radii plus 0.1 Å, and hollows of different stacking aren't told apart. Wavenumbers are with the slab held still, so by the reduced mass the stretch of a bond to one of its atoms is too low, by up to about half where that atom is much the lighter.", "search": "The learned potential PET-MAD relaxed 112 starts, which were made by docking it at random sites. It then tried 64 changes to the lowest. Another learned potential relaxed 144 more starts. DFT relaxed 5 of the proposed structures.", "known_errors": ["Against 9 binding energies of H, O and small molecules on Ru, Rh and Ir, derived from measurements, the mean absolute error was 0.33 eV (29% of the mean size) in rev-vdW-DF2, 0.49 (43%) in r²SCAN+rVV10, 0.33 (29%) in optB88-vdW and 0.29 (25%) in RPBE. In rev-vdW-DF2, all of them were too strong. RPBE's error is mostly that of NH₃ and two alkanes, which it binds too weakly or not at all. In rev-vdW-DF2, 7 differences between them of over 0.2 eV (0.61 on average) were 25% off, and 100% had the right sign. So rev-vdW-DF2 missed our pass mark (0.2 eV and 25%, with differences under 50% off and 85% right in sign). Trends between faces are barely tested. No measured case had a halogen, a precursor or a large ligand, or was on Mo or a compound.", "In all 26 whole reactions that were checked against tabulated enthalpies (of metal halides, carbonyls and RuO₄), all four methods put the way from the gaseous precursor to the film too far uphill, by a mean 1.6 to 1.9 eV a molecule (47% to 57% of the mean size). Their spread doesn't show this error, and how it's shared among the steps is unknown.", "A random 75 early fragments were searched again, about three times as hard and from another seed. In rev-vdW-DF2 that found a state over 0.1 eV lower (3% of a mean formation energy) in 6 of them, by at most 0.8 eV. The larger ones among them had had about 50 to 65 starts on PET-MAD, where later ones have 112."], "first_starts_that_became_something_else_on_PET-MAD": {"AlH(N(CH3)2)* + H*": 21}, "adsorption_energy_eV": {"reaction": "AlH2(N(CH3)2)(g) → AlH2(N(CH3)2)*", "rev-vdW-DF2": -2.65, "r²SCAN+rVV10": -2.86, "optB88-vdW": -2.7, "RPBE": -1.81, "range": "1.05 eV, 42% of their mean size (0.21 eV without RPBE)", "signs": "agree"}, "formation_energy_eV": {"reaction": "Al(solid) + 2 CH4(g) + NH3(g) → AlH2(N(CH3)2)* + 1.5 H2(g)", "rev-vdW-DF2": -0.28, "r²SCAN+rVV10": -0.11, "optB88-vdW": -0.55, "RPBE": 0.96, "range": "1.51 eV, 318% of their mean size (0.44 eV without RPBE)", "signs": "differ, but only by RPBE's"}, "desorption": {"about": "Whole, by detailed balance with an ideal gas, assuming that every collision sticks with no barrier, on 15 sites a nm². It may react sooner. The adsorbate's atoms vibrate harmonically on a rigid slab, with imaginary modes and those under 50 cm⁻¹ raised to that, which understates the entropy of what is loosely bound.", "°C": [200, 300, 400], "rev-vdW-DF2_zero_point_change_on_adsorbing_eV": 0.04, "free_energy_of_adsorption_at_10_Pa_eV": {"rev-vdW-DF2": [-1.26, -0.98, -0.7], "r²SCAN+rVV10": [-1.47, -1.19, -0.92], "optB88-vdW": [-1.32, -1.04, -0.76], "RPBE": [-0.42, -0.14, 0.13]}, "log10_rate_constant_per_s": {"rev-vdW-DF2": [-9.5, -4.7, -1.4], "r²SCAN+rVV10": [-11.7, -6.5, -3.0], "optB88-vdW": [-10.0, -5.2, -1.8], "RPBE": [-0.5, 2.7, 4.9], "range": [11.2, 9.2, 7.9], "range_without_RPBE": [2.2, 1.8, 1.6]}}, "in_rev-vdW-DF2": {"bonded": "Al to 3 Al; N to 1 Al; H to 1 Al", "bonds_to_the_slab_Å": {"Al1–Al(s)": [2.53, 2.99, 3.15], "N6–Al(s)": [2.02], "H12–Al(s)": [1.75]}, "own_bonds_Å": {"Al1–N6": 2.0, "C2–N6": 1.49, "N6–C7": 1.48, "Al1–H11": 1.6, "Al1–H12": 1.8}, "bader_charge_e": "not given, as its basins were doubtful", "work_function_eV": {"clean": 3.87, "with_it": 3.83}, "largest_move_of_a_slab_atom_Å": 0.39, "wavenumbers_cm-1": "78 104 120 200 203 241 244 260 274 300 429 463 484 533 612 874 1009 1040 1073 1084 1139 1195 1366 1381 1408 1417 1432 1436 1448 1804 2890 2893 2953 2956 2967 2980", "poses_and_their_eV_above_it_on_the_structures_mesh": [["Al to 3 Al; N to 1 Al; H to 1 Al", 0.0], ["Al to 2 Al; N to 1 Al; H to 1 Al", 0.06], ["Al to 4 Al; N to 1 Al; H to 1 Al", 0.12], ["Al to 4 Al and 1 Ni; N to 1 Al; H to 1 Al (×2)", 0.24], ["Al to 4 Al; N to 1 Al; H to 1 Al", 0.24]], "structure_Å": "Al1 0.00 0.00 2.32; C2 2.24 -1.56 2.93; H3 2.79 -0.73 2.45; H4 2.09 -1.31 3.99; H5 2.86 -2.47 2.87; N6 0.93 -1.77 2.25; C7 0.19 -2.80 3.01; H8 0.74 -3.77 3.01; H9 0.05 -2.47 4.05; H10 -0.79 -2.98 2.56; H11 -0.08 0.36 3.88; H12 -1.74 -0.14 1.91; Al(s) -2.10 -0.08 0.20; Al(s) 1.16 -2.09 0.26; Al(s) 0.72 0.91 0.07"}, "run_times": ["a search for a fragment's poses with the learned potential PET-MAD (102 atoms): 526 s on 16 vCPUs (AMD EPYC).", "relaxations with a learned potential, and not DFT (102 atoms): 18 s on one shared H100.", "rev-vdW-DF2 relaxation of a slab, 6 runs (90 to 102 atoms): 31 to 142 s each on 16 vCPUs (AMD EPYC, Intel Xeon).", "rev-vdW-DF2 single point on a slab, with a search for lower electronic states, 4 runs (90 to 102 atoms): 43 to 650 s each on 16 vCPUs (AMD EPYC, Intel Xeon).", "r²SCAN+rVV10 single point on a slab, with a search for lower electronic states, 2 runs (90 to 102 atoms): 135 to 165 s each on 16 vCPUs (AMD EPYC).", "optB88-vdW single point on a slab, with a search for lower electronic states, 2 runs (90 to 102 atoms): 32 to 51 s each on 16 vCPUs (AMD EPYC).", "RPBE single point on a slab, with a search for lower electronic states, 2 runs (90 to 102 atoms): 37 to 42 s each on 16 vCPUs (AMD EPYC).", "rev-vdW-DF2 force constants of an adsorbate by finite differences in the DFT code, 2 runs (102 atoms): 1,627 to 2,185 s each on 16 vCPUs (Intel Xeon)."]}